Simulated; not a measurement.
{"formula": "CrTa2O6", "space_group": "P4_2/mnm", "property": "relaxed structure and formation energy", "method": {"name": "r²SCAN+U (U = 1 eV on Cr)", "program": "dft", "known_error": "On oxides and halides with a U in our tests, it missed measured formation enthalpies by 0.03 eV per atom and volumes by 1% on average. Its competing phases and elements may have used any of our builds. Put on one zero, their energies agreed within 0.13 meV per atom in nine of ten, but about one magnetic run in fifty ended in another state."}, "notes": ["DFT took every step of the relaxation. No distortion of lower symmetry was looked for, except any that an order of spins or orbitals brings, so the crystal may be unstable against one.", "The values with spin–orbit coupling rest on a further run, with no atom moved and the spins started along c. All the others leave it out.", "The hull is built from a list of measured and predicted phases of these elements, in the same method. Most of those were relaxed by a learned potential and then loosely by DFT, which in a few left the potential's cell as it was.", "The energies of the metals with a U, and of O₂, F₂ and Cl₂, each have a shift that is fitted to measured formation enthalpies.", "The states at the Fermi level are averaged over about 0.1 eV.", "A label such as O1 counts that element's sites, in the structure's order.", "The formation energy is relative to Cr's fitted energy, bcc Ta and O₂'s fitted energy.", "r²SCAN+U can choose the wrong magnetic order, or give one to a crystal that really has none."], "caution": "Some of these results are doubtful; see the notes after them.", "values": {"formation_energy_eV_per_atom": -2.908, "energy_above_hull_meV_per_atom": 27, "band_gap_eV": 0.0, "states_at_fermi_level_per_eV_per_atom": 0.21, "unenhanced_sommerfeld_coefficient_mJ_per_K2_per_mol_of_atoms": 0.5, "density_g_per_cm3": 8.3, "volume_Å3_per_atom": 11.34, "magnetic_order": "ferromagnetic", "kind_of_order_is_decided_in_this_method": false, "net_moment_μB_per_formula_unit": 4.0, "formation_energy_with_spin_orbit_eV_per_atom": -2.905, "band_gap_with_spin_orbit_eV": 0.0, "states_at_fermi_level_with_spin_orbit_per_eV_per_atom": 0.23, "dimensions_of_bonding": 3, "is_polar": false, "nearest_neighbours_Å": {"Ta–O": 2.0, "Cr–O": 2.04}, "neighbours": {"Cr": "6 O (2 at 2.04 and 4 at 2.05 Å) [CrO₆ octahedron, angles 81 to 99°]", "Ta": "6 O (2 at 2.00 and 4 at 2.01 Å) [TaO₆ octahedron, angles 81 to 98°]", "O1": "2 Ta at 2.00 Å and 1 Cr at 2.04 Å", "O2": "2 Ta at 2.01 Å and 1 Cr at 2.05 Å"}, "shortest_distances_of_other_pairs_Å": {"Ta–Ta": 3.03, "Cr–Ta": 3.07}, "lowest_mixture_of_other_formulas": [{"formula": "Ta2O5", "space_group": "C2/c", "share_of_atoms": 0.518, "formation_energy_eV_per_atom": -3.196, "structure_is_by_analogy": true}, {"formula": "CrTaO4", "space_group": "I4_1md", "share_of_atoms": 0.444, "formation_energy_eV_per_atom": -2.875, "structure_is_from": "the Materials Project"}, {"formula": "Cr", "share_of_atoms": 0.037}], "energy_above_that_mixture_meV_per_atom": 27}, "measured": ["Measured: volume 11.64 Å³/atom (diffraction)."], "structure": {"cell": {"a": 4.717, "c": 9.172}, "sites": [["Cr", "2a", 0, 0, 0], ["Ta", "4e", 0, 0, 0.3348], ["O", "4f", 0.3053, 0.3053, 0], ["O", "8j", 0.3007, 0.3007, 0.3293]], "relaxed_in": "r²SCAN+U (U = 1 eV on Cr)", "before_relaxation": {"source": "a calculated one from the Materials Project", "space_group": "P4_2/mnm", "cell": {"a": 4.699, "c": 9.13}, "sites": [["Cr", "2a", 0, 0, 0], ["Ta", "4e", 0, 0, 0.3382], ["O", "4f", 0.2966, 0.2966, 0], ["O", "8j", 0.3019, 0.3019, 0.3327]]}}, "notes_on_the_results": {"notes": ["Through its 6 O, Cr shares edges with 2 Ta, and corners with 8 Ta. Through its 6 O, Ta shares edges with 1 Cr and 1 Ta, and corners with 4 Cr and 4 Ta (Ta–O–Ta 133°).", "Another structure of this formula, one from the Materials Project in space group P-1, lies 5 meV per atom below the crystal, which counts as a tie, and its volume is about 2% larger.", "The relaxed crystal is itself among the listed phases, one from the Materials Project, and the Materials Project or the COD lists a sample in its space group.", "The lowest calculated mixture of competing phases rests on the fitted energy of Cr, with which that metal's compounds are usually off by 0.1 eV for each of its atoms, and seldom by over 0.3. Alloys and other metal-rich compounds of Cr are left out in r²SCAN+U, and one of them might lower the mixture.", "The magnetic order is undecided, since the lowest states are too close to rank with confidence.", "Occupations of the d shells' natural orbitals, out of 1 for each spin, with U = 1 eV on Cr: Cr, majority 0.98 × 2, 0.97, 0.55, 0.33 and minority 0.18, 0.16, 0.06 × 2, 0.05.", "The electrons with a U may settle in several states, and this is the lowest that a search found in this cell.", "It has no gap, as the valence and conduction bands overlap, by at least 0.42 eV.", "With spin–orbit coupling it has no gap, as the valence and conduction bands, of both spins together, overlap by at least 0.40 eV. Without it there is none, as they overlap by at least 0.42 eV. The two overlaps come from different k-points, so a change in them needn't all be the coupling's.", "The crystal comes out as a metal with its U, which suits insulators: a U favours moments, and an order of charges or orbitals that would open a gap can be missed."]}, "run_times": {"relaxation_and_ground_state": ["The learned potential PET-OMat, first guess at the structure, which DFT may not use (18 atoms): 10 s on 4 vCPUs (AMD EPYC).", "r²SCAN+U single point, 15 runs: from 7 s (18 atoms, 32 k-points, spin-polarised, light settings) to 24 s (18 atoms, 128 k-points, spin-polarised, light settings) on 4 vCPUs (AMD EPYC), summing to 3.9 min.", "r²SCAN+U single point, 15 runs (spin-polarised): from 9 s (18 atoms, 256 k-points, light settings) to 2.0 min (72 atoms, 64 k-points, light settings) on 16 vCPUs (AMD EPYC), summing to 7.1 min.", "r²SCAN+U search for the lowest filling of the orbitals, 4 runs (spin-polarised, light settings): from 7 s to 43 s (both of those: 18 atoms, 18 k-points) on 4 vCPUs (AMD EPYC), summing to 81 s.", "r²SCAN+U relaxation, 6 runs (spin-polarised): from 13 s (18 atoms, 100 k-points, 6 steps) to 1.8 min (36 atoms, 90 k-points, 7 steps) on 16 vCPUs (AMD EPYC), summing to 3.5 min.", "r²SCAN+U single point with band energies, 5 runs (18 atoms, 432 k-points, spin-polarised): from 13 s (bands at 16 k-points) to 35 s (bands at 344 k-points) on 16 vCPUs (AMD EPYC), summing to 1.7 min.", "r²SCAN+U single point with density of states (18 atoms, 108 k-points, 864-point k-mesh for the density of states, spin-polarised): 14 s on 16 vCPUs (AMD EPYC).", "r²SCAN+U+SOC single point with density of states (18 atoms, 108 k-points, 864-point k-mesh for the density of states): 2.0 min on 16 vCPUs (AMD EPYC).", "r²SCAN+U+SOC single point with band energies (18 atoms, 108 k-points, bands at 19 k-points): 74 s on 16 vCPUs (AMD EPYC).", "Together these used 4.6 vCPU-hours."]}}